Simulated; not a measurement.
{"formula": "CsRb14Tl27", "space_group": "P-62m", "property": "orbital make-up of the electronic states", "method": {"name": "r²SCAN, with Löwdin's projections of the states", "program": "our DFT code", "known_error": "In our tests on 61 crystals, our DFT code and VASP agreed within 0.05 eV on a centre and 1 point on a share nine times in ten, but another choice of orbitals often changes a share by 10 to 60% of itself, and typically moves a centre by 0.1 eV, or by 0.3 for an early metal's d and 0.7 for a metal's p."}, "notes": ["Our DFT code projects the states on free atoms' orbitals, made orthogonal by Löwdin's method, and our own script averages over energy, so counts and shares are approximate.", "A shell's centre is the mean energy of the middle 80% of its filled states, over all its element's atoms, and its marks are the means around their 10% and 90% points. Its count includes its share of the bonds, so a formally empty shell has one too.", "Energies are from the Fermi level, and states are counted down to −17 eV. A shell may have gaps between its marks, so its centre is a mean and needn't be a level. Weight in a distant band can pull a mark far out, and the centre too.", "Densities of states are of both spins, and are converged to about 5%, except beside narrow peaks and in dips. Those at the Fermi level are averaged over about 0.1 eV, so beside a steep edge they take in its tail.", "The empty d shells of Cs and Rb aren't projected on, though those of Ca, Sr and Ba are. So the other atoms' figures take in part of that weight, and can read up to about a fifth higher than they would beside one of those three.", "The rest of the states lies in shells that aren't named, such as most elements' outer s, or in no orbital, as between the atoms. Most metals' empty p shells aren't projected on, so their neighbours' counts and shares take in part of that weight.", "These states are calculated without spin–orbit coupling, which would split Cs 5p, Rb 4p and Tl 6p."], "structure": {"cell": {"a": 10.451, "c": 17.793}, "sites": [["Cs", "1a", 0, 0, 0], ["Rb", "2d", "1/3", "2/3", 0.5], ["Rb", "6i", 0.2744, 0, 0.1856], ["Rb", "6i", 0.6131, 0, 0.3142], ["Tl", "2e", 0, 0, 0.3507], ["Tl", "3g", 0.7858, 0, 0.5], ["Tl", "4h", "1/3", "2/3", 0.1549], ["Tl", "6i", 0.2818, 0, 0.4088], ["Tl", "6i", 0.6216, 0, 0.1004], ["Tl", "6j", 0.1729, 0.4649, 0]], "relaxed_in": "r²SCAN", "starting_structure": "a calculated one from the Materials Project"}, "values": {"filled_shells": {"Cs 5p": {"electrons_per_atom": 5.9, "centre_eV": -10.56, "lower_mark_eV": -10.7, "upper_mark_eV": -10.5}, "Rb 4p": {"electrons_per_atom": 6.0, "centre_eV": -13.23, "lower_mark_eV": -13.4, "upper_mark_eV": -13.0}, "Tl 6s": {"electrons_per_atom": 1.5, "centre_eV": -6.04, "lower_mark_eV": -8.7, "upper_mark_eV": -3.6}, "Tl 6p": {"electrons_per_atom": 1.9, "centre_eV": -2.36, "lower_mark_eV": -8.2, "upper_mark_eV": -0.4}}, "states_at_the_fermi_level_per_eV_per_atom": 0.4, "mean_states_per_eV_per_atom_in_ranges_from_the_fermi_level": {"−1.5 to 0 eV": 0.56, "−0.3 to 0 eV": 0.41, "0 to 0.3 eV": 0.39, "0 to 1.5 eV": 0.54}, "shares_at_the_fermi_level_percent": {"Tl 6p": 77, "Tl 6s": 10, "the rest": 13}, "states_at_the_fermi_level_per_eV_per_atom_of_its_element": {"Tl 6s": 0.062, "Tl 6p": 0.48}}, "ground_state": {"method": "r²SCAN", "program": "our DFT code", "energy_above_hull_meV_per_atom": 0, "magnetic_order": "none"}, "notes_on_the_results": {"notes": ["Within 1.5 eV of the Fermi level the density of states, per eV and atom and averaged over about 0.1 eV, is highest (0.89) at −1.25 eV. It stays above half of that from −1.73 to −0.63 eV, which reaches beyond those 1.5 eV. Within 1.5 eV of the Fermi level it is lowest (0.077) at −0.45 eV."]}, "run_times": {"this_property": ["Our DFT code, r²SCAN single point with density of states (42 atoms, 48 k-points, 256-point k-mesh for the density of states): 4.7 min on 16 vCPUs (AMD EPYC)."]}}